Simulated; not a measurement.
{"formula": "SiC", "space_group": "R3m", "property": "band gap", "method": {"name": "HSE06, without phonons or spin–orbit coupling, but for the values that name the coupling", "program": "dft", "known_error": "In our tests on 150 semiconductors to which it gave 1 to 4 eV, HSE06 missed the measured gap by 0.3 eV on average, and was up to about 1 eV too narrow in ionic ones."}, "notes": ["Coordinates of k are in the reciprocal axes of the conventional cell.", "The remaining notes are on the crystal's structure and ground state.", "A crystal with this formula and space group has been made, but this one began from another, predicted structure, and needn't have the same arrangement of atoms."], "structure": {"cell": {"a": 3.078, "c": 211.502}, "sites": [["Si", "3a", 0, 0, 0], ["Si", "3a", 0, 0, 0.0238], ["Si", "3a", 0, 0, 0.0476], ["Si", "3a", 0, 0, 0.0952], ["Si", "3a", 0, 0, 0.1191], ["Si", "3a", 0, 0, 0.1667], ["Si", "3a", 0, 0, 0.1905], ["Si", "3a", 0, 0, 0.2381], ["Si", "3a", 0, 0, 0.2619], ["Si", "3a", 0, 0, 0.3095], ["Si", "3a", 0, 0, 0.3452], ["Si", "3a", 0, 0, 0.3929], ["Si", "3a", 0, 0, 0.4167], ["Si", "3a", 0, 0, 0.4643], ["Si", "3a", 0, 0, 0.4881], ["Si", "3a", 0, 0, 0.5357], ["Si", "3a", 0, 0, 0.5595], ["Si", "3a", 0, 0, 0.6071], ["Si", "3a", 0, 0, 0.631], ["Si", "3a", 0, 0, 0.6548], ["Si", "3a", 0, 0, 0.7024], ["Si", "3a", 0, 0, 0.7381], ["Si", "3a", 0, 0, 0.7738], ["Si", "3a", 0, 0, 0.8095], ["Si", "3a", 0, 0, 0.8452], ["Si", "3a", 0, 0, 0.881], ["Si", "3a", 0, 0, 0.9167], ["Si", "3a", 0, 0, 0.9524], ["C", "3a", 0, 0, 0.0089], ["C", "3a", 0, 0, 0.0327], ["C", "3a", 0, 0, 0.0566], ["C", "3a", 0, 0, 0.1042], ["C", "3a", 0, 0, 0.128], ["C", "3a", 0, 0, 0.1756], ["C", "3a", 0, 0, 0.1994], ["C", "3a", 0, 0, 0.247], ["C", "3a", 0, 0, 0.2708], ["C", "3a", 0, 0, 0.3185], ["C", "3a", 0, 0, 0.3542], ["C", "3a", 0, 0, 0.4018], ["C", "3a", 0, 0, 0.4256], ["C", "3a", 0, 0, 0.4732], ["C", "3a", 0, 0, 0.497], ["C", "3a", 0, 0, 0.5446], ["C", "3a", 0, 0, 0.5685], ["C", "3a", 0, 0, 0.6161], ["C", "3a", 0, 0, 0.6399], ["C", "3a", 0, 0, 0.6637], ["C", "3a", 0, 0, 0.7114], ["C", "3a", 0, 0, 0.7471], ["C", "3a", 0, 0, 0.7828], ["C", "3a", 0, 0, 0.8185], ["C", "3a", 0, 0, 0.8542], ["C", "3a", 0, 0, 0.8899], ["C", "3a", 0, 0, 0.9256], ["C", "3a", 0, 0, 0.9613]], "relaxed_in": "r²SCAN", "starting_structure": "a calculated one from the Materials Project"}, "values": {"band_gap_eV": 2.87, "gap_type": "indirect", "valence_top_at": "Γ", "conduction_bottom_at": "zone-boundary point k = (0.5, 0, 0.5)", "least_direct_gap_eV": 4.08, "least_direct_gap_at": "zone-boundary point k = (0, 0.5, 1)", "band_gap_with_spin_orbit_eV": 2.86}, "measured": ["Measured on SiC (phase not stated): band gap 3.3 eV.", "Measured on SiC (hexagonal, P63mc): band gap 3.0 eV (293 K).", "Measured on SiC (phase not stated): band gap 3.26 eV.", "Measured on SiC (3C, F-43m): smallest direct gap 6.0 eV (298 K)."], "ground_state": {"method": "r²SCAN", "program": "dft", "energy_above_hull_meV_per_atom": 0, "band_gap_eV": 2.34, "magnetic_order": "none"}, "notes_on_the_results": {"notes": ["The gap with spin–orbit coupling is HSE06's, less the 0.01 eV that the coupling takes from the gap in r²SCAN on this structure."]}, "run_times": {"this_property": ["HSE06 single point with band energies (56 atoms, 64 k-points, bands at 2 k-points): 3.6 min on 32 vCPUs (Intel Xeon).", "r²SCAN+SOC single point with band energies (56 atoms, 64 k-points, with a search for the band edges over many further k-points): 5.2 min on 16 vCPUs (Intel Xeon).", "Together these used 3.3 vCPU-hours.", "Of these, the runs added for a study of the band edges with spin–orbit coupling (methods run: r²SCAN+SOC) used 83 vCPU-minutes.", "A calculation may also rest on runs that weren't added for it."]}}